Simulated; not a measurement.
{"formula": "Ca3Pd2Zn7", "space_group": "R-3m", "property": "orbital make-up of the electronic states", "method": {"name": "r²SCAN, with Löwdin's projections of the states", "program": "our DFT code", "known_error": "In our tests on 61 crystals, our DFT code and VASP agreed within 0.05 eV on a centre and 1 point on a share nine times in ten, but another choice of orbitals often changes a share by 10 to 60% of itself, and typically moves a centre by 0.1 eV, or by 0.3 for an early metal's d and 0.7 for a metal's p."}, "notes": ["Our DFT code projects the states on free atoms' orbitals, made orthogonal by Löwdin's method, and our own script averages over energy, so counts and shares are approximate.", "A shell's centre is the mean energy of the middle 80% of its filled states, over all its element's atoms, and its marks are the means around their 10% and 90% points. Its count includes its share of the bonds, so a formally empty shell has one too.", "In our tests against measurement (in arXiv:1505.05245 and arXiv:2007.11150), r²SCAN put the d states of Zn and Cd 1.6 to 3.2 eV too high.", "Energies are from the Fermi level, and states are counted down to −12 eV, or −17 for Zn 3d. A shell may have gaps between its marks, so its centre is a mean and needn't be a level. Weight in a distant band can pull a mark far out, and the centre too.", "Densities of states are of both spins, and are converged to about 5%, except beside narrow peaks and in dips. Those at the Fermi level are averaged over about 0.1 eV, so beside a steep edge they take in its tail.", "The empty d shell of Ca is projected on for the shares, and not for the counts.", "The d shell of Ca is wide enough to take in part of the neighbours' states, so its weight at the Fermi level can be too high."], "caution": "Some of these results are doubtful; see the notes after them.", "values": {"filled_shells": {"Pd 4d": {"electrons_per_atom": 9.6, "centre_eV": -3.08, "lower_mark_eV": -4.6, "upper_mark_eV": -1.9}, "Zn 3d": {"electrons_per_atom": 10.0, "centre_eV": -7.46, "lower_mark_eV": -7.9, "upper_mark_eV": -7.1}}, "states_at_the_fermi_level_per_eV_per_atom": 0.48, "mean_states_per_eV_per_atom_in_ranges_from_the_fermi_level": {"−1.5 to 0 eV": 0.36, "−0.3 to 0 eV": 0.43, "0 to 0.3 eV": 0.55, "0 to 1.5 eV": 0.47}, "shares_at_the_fermi_level_percent": {"Ca 3d": 30, "Pd 4d": 8, "Zn 3d": 1, "the rest": 62}, "states_at_the_fermi_level_per_eV_per_atom_of_its_element": {"Ca 3d": 0.58, "Pd 4d": 0.22, "Zn 3d": 0.008}}, "structure": {"cell": {"a": 5.426, "c": 25.933}, "sites": [["Ca", "3a", 0, 0, 0], ["Ca", "6c", 0, 0, 0.1448], ["Pd", "6c", 0, 0, 0.3326], ["Zn", "3b", 0, 0, 0.5], ["Zn", "18h", 0.1683, 0.8317, 0.2528]], "relaxed_in": "r²SCAN", "starting_structure": "a calculated one from the Alexandria database"}, "ground_state": {"method": "r²SCAN", "program": "our DFT code", "energy_above_hull_meV_per_atom": 39, "magnetic_order": "none"}, "notes_on_the_results": {"notes": ["Within 1.5 eV of the Fermi level the density of states, per eV and atom and averaged over about 0.1 eV, is highest (0.56) at +0.15 eV. Within 1.5 eV of the Fermi level it is lowest (0.21) at −1.00 eV.", "The rest of the states lies in shells that aren't named, such as most elements' outer s, or in no orbital, as between the atoms. At the Fermi level it is so large that the named shells are a poor description. Most metals' empty p shells aren't projected on, so their neighbours' counts and shares take in part of that weight."]}, "run_times": {"this_property": ["Our DFT code, r²SCAN single point with density of states, 2 runs (12 atoms, 8×8×8 k-mesh, 14×14×14 k-mesh for the density of states): 30 s each on 16 vCPUs (AMD EPYC).", "Of these, the runs added for the analysis of the shells (methods run: r²SCAN) used 8.0 vCPU-minutes.", "Of these, the runs added for the analysis of the Fermi level (methods run: r²SCAN) used 8.0 vCPU-minutes.", "A calculation may also rest on runs that weren't added for it."]}}